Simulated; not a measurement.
{"series": "Reduction of M(IV) with only water's ligands, at a net charge of −1, to M(III), with a proton for each electron", "what_changes": "the element M", "about": "These values are gathered from the members' own records, and the series may have further members that aren't given here. A pair of members is compared in the methods that have both. The methods disagree on it if two put it in opposite orders, each by more than any stated margin, and it's otherwise too close to tell if one is within that margin. Signs are counted likewise. A percentage is null where the mean size is within the margin. Agreement between methods doesn't show that they're right.", "quantities": [{"quantity": "standard potential against the hydrogen electrode, in V, with 12 outer waters", "methods_and_checks": ["Single points in def2-TZVPD and SMD water, with any CCSD(T) in a local approximation (DLPNO) and near its basis limit, on B3LYP-D4's structures and vibrations of the lowest forms that a learned potential proposed, at 25 °C. Any CCSD(T) has ωB97M-V's outer waters. All methods share their arrangements, which scatter by about 6 kJ/mol a solute, so small differences between members may be chance. Against 76 potentials that were measured, or follow from measured constants, ωB97M-V's values with 12 outer waters were 0.20 V off on average (34% of their mean size), with a mean error of +0.12. The other methods' average misses were: PBE0-D3(BJ) 0.19, r²SCAN-D4 0.31, CCSD(T) 0.08 (on 12). Between like-charged cases that differ only in the ion or the ligand, the 104 changes were off by 35% of their measured mean size, and 96% of the 83 of 0.2 V or more had the right sign. Within one oxidation state, the 46 changes were off by 14% of their measured mean size, and 100% of the 35 of 0.2 V or more had the right sign. The check of ωB97M-V, whose marks were 0.3 V, 50% and 85%, was passed."], "members": [{"member": "Ti", "note": "[TiO(OH)₃]⁻ + 2 H₂O + H⁺ + e⁻ ⇌ [Ti(OH)₄(H₂O)₂]⁻.", "ωB97M-V": -0.32, "PBE0-D3(BJ)": -0.69, "r²SCAN-D4": -1.0}, {"member": "Ru", "note": "[Ru(OH)₅(H₂O)]⁻ + H⁺ + e⁻ ⇌ [Ru(OH)₄(H₂O)₂]⁻.", "ωB97M-V": 0.81, "PBE0-D3(BJ)": 0.53, "r²SCAN-D4": 0.1}, {"member": "Ir", "note": "[Ir(OH)₅(H₂O)]⁻ + H⁺ + e⁻ ⇌ [Ir(OH)₄(H₂O)₂]⁻.", "ωB97M-V": 0.82, "PBE0-D3(BJ)": 0.63, "r²SCAN-D4": 0.31}], "agreement": {"margin": 0.05, "all methods": {"on_each_member's_sign": {"agree": 3, "disagree": 0}, "on_each_pair's_order": {"agree": 2, "disagree": 0, "too_close_to_tell": 1}}, "PBE0-D3(BJ) against ωB97M-V": {"on_each_member's_sign": {"agree": 3, "disagree": 0}, "on_each_pair's_order": {"agree": 2, "disagree": 0, "too_close_to_tell": 1}, "mean_difference": -0.28, "mean_absolute_difference_as_percent_of_the_mean_size": 43.1, "mean_absolute_difference_in_changes_between_members_as_percent_of_their_mean_size": 15.8}, "r²SCAN-D4 against ωB97M-V": {"on_each_member's_sign": {"agree": 3, "disagree": 0}, "on_each_pair's_order": {"agree": 2, "disagree": 0, "too_close_to_tell": 1}, "mean_difference": -0.633, "mean_absolute_difference_as_percent_of_the_mean_size": 97.4, "mean_absolute_difference_in_changes_between_members_as_percent_of_their_mean_size": 17.5}}}, {"quantity": "standard potential against the hydrogen electrode, in V, with no outer waters", "methods_and_checks": ["Single points in def2-TZVPD and SMD water, with any CCSD(T) in a local approximation (DLPNO) and near its basis limit, on B3LYP-D4's structures and vibrations of the lowest forms that a learned potential proposed, at 25 °C. Each species' form was chosen by ωB97M-V, allowing for outer waters, and so needn't be its lowest without them, or in another method. Against 76 potentials that were measured, or follow from measured constants, ωB97M-V's values with no outer waters were 0.47 V off on average (83% of their mean size), with a mean error of +0.43. The other methods' average misses were: PBE0-D3(BJ) 0.36, r²SCAN-D4 0.27, LC-ωPBE-D3(BJ) 0.44, CCSD(T) 0.29 (on 12). Between like-charged cases that differ only in the ion or the ligand, the 104 changes were off by 29% of their measured mean size, and 99% of the 83 of 0.2 V or more had the right sign. Within one oxidation state, the 46 changes were off by 18% of their measured mean size, and 100% of the 35 of 0.2 V or more had the right sign. The check of ωB97M-V, whose marks were 0.3 V, 50% and 85%, was missed."], "members": [{"member": "Ti", "note": "[TiO(OH)₃]⁻ + H₂O + H⁺ + e⁻ ⇌ [Ti(OH)₄(H₂O)]⁻.", "ωB97M-V": -0.77, "PBE0-D3(BJ)": -0.96, "r²SCAN-D4": -1.35, "LC-ωPBE-D3(BJ)": -0.77}, {"member": "Ru", "note": "[Ru(OH)₅(H₂O)]⁻ + H⁺ + e⁻ ⇌ [Ru(OH)₄(H₂O)₂]⁻.", "ωB97M-V": 0.52, "PBE0-D3(BJ)": 0.23, "r²SCAN-D4": -0.22, "LC-ωPBE-D3(BJ)": 0.43}, {"member": "Ir", "note": "[Ir(OH)₅(H₂O)]⁻ + H⁺ + e⁻ ⇌ [Ir(OH)₄(H₂O)₂]⁻.", "ωB97M-V": 0.42, "PBE0-D3(BJ)": 0.15, "r²SCAN-D4": -0.18, "LC-ωPBE-D3(BJ)": 0.26}], "agreement": {"margin": 0.05, "all methods": {"on_each_member's_sign": {"agree": 1, "disagree": 2}, "on_each_pair's_order": {"agree": 2, "disagree": 0, "too_close_to_tell": 1}}, "PBE0-D3(BJ) against ωB97M-V": {"on_each_member's_sign": {"agree": 3, "disagree": 0}, "on_each_pair's_order": {"agree": 3, "disagree": 0}, "mean_difference": -0.25, "mean_absolute_difference_as_percent_of_the_mean_size": 43.9, "mean_absolute_difference_in_changes_between_members_as_percent_of_their_mean_size": 7.8}, "r²SCAN-D4 against ωB97M-V": {"on_each_member's_sign": {"agree": 1, "disagree": 2}, "on_each_pair's_order": {"agree": 2, "disagree": 0, "too_close_to_tell": 1}, "mean_difference": -0.64, "mean_absolute_difference_as_percent_of_the_mean_size": 112.3, "mean_absolute_difference_in_changes_between_members_as_percent_of_their_mean_size": 12.4}, "LC-ωPBE-D3(BJ) against ωB97M-V": {"on_each_member's_sign": {"agree": 3, "disagree": 0}, "on_each_pair's_order": {"agree": 3, "disagree": 0}, "mean_difference": -0.0833, "mean_absolute_difference_as_percent_of_the_mean_size": 14.6, "mean_absolute_difference_in_changes_between_members_as_percent_of_their_mean_size": 12.4}}}]}